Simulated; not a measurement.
{"formula": "C6H4Cl2CuN2", "space_group": "P2_1/c", "property": "Bader charges", "method": {"name": "r²SCAN+rVV10, with Bader's analysis of the density", "program": "our DFT code", "known_error": "In our tests on over 100 crystals, our DFT code's and VASP's mean charges of an element differed by 0.01 e in the median, and by about 0.3 e at most, in perchlorates, where our DFT code's match a calculation with all the electrons."}, "notes": ["Sites are numbered by element in the order of the structure's list, and are given only where an element's atoms differ by 0.05 e or more.", "A Bader charge is not an oxidation state: in a salt it's usually smaller, and in an alloy it also counts how the atoms share the space.", "Our own script averages the atoms' charges, and gives any maximum of the density on a bond between two like atoms of a non-metal or metalloid to those atoms.", "The remaining notes are on the crystal's structure and ground state.", "r²SCAN binds monovalent Cu in halides too weakly against divalent Cu and the metal, by 0.3 to 0.5 eV for each Cu atom in our tests against measurement. So it makes the real CuCl, CuBr and CuI unstable, and halides with less Cu too stable.", "Without a U, the gap in r²SCAN+rVV10 of a compound with moments on an open d shell can be several times too narrow.", "r²SCAN+rVV10 can choose the wrong magnetic order, or give one to a crystal that really has none."], "values": {"mean_charges_e": {"Cu": 1.04, "C": 0.35, "N": -1.28, "H": 0.14, "Cl": -0.59}, "charges_of_unlike_sites_e": {"C1": 0.94, "C2": 0.08, "C3": 0.57, "C4": -0.01, "C5": 0.02, "C6": 0.51, "N1": -1.24, "N2": -1.32, "H1": 0.17, "H2": 0.13, "H3": 0.15, "H4": 0.12}, "mean_basin_volumes_Å3": {"Cu": 10.6, "C": 10.5, "N": 18.4, "H": 5.7, "Cl": 27.4}}, "structure": {"cell": {"a": 3.703, "b": 13.764, "c": 15.523, "beta": 97.34}, "sites": [["Cu", "4e", 0.1583, 0.1161, 0.4959], ["C", "4e", 0.0341, 0.5233, 0.626], ["C", "4e", 0.0514, 0.1211, 0.8546], ["C", "4e", 0.0654, 0.192, 0.9195], ["C", "4e", 0.1139, 0.1475, 0.7708], ["C", "4e", 0.1835, 0.2559, 0.2545], ["C", "4e", 0.1834, 0.1892, 0.3211], ["N", "4e", 0.1111, 0.0561, 0.112], ["N", "4e", 0.1272, 0.2151, 0.4018], ["H", "4e", 0.0266, 0.1739, 0.9856], ["H", "4e", 0.1045, 0.0938, 0.7195], ["H", "4e", 0.2324, 0.2317, 0.1907], ["H", "4e", 0.2288, 0.1127, 0.3108], ["Cl", "4e", 0.2348, 0.5139, 0.0906], ["Cl", "4e", 0.3653, 0.6952, 0.93]], "relaxed_in": "r²SCAN+rVV10", "starting_structure": "a measured one from the Crystallography Open Database"}, "ground_state": {"method": "r²SCAN+rVV10", "program": "our DFT code", "energy_above_hull_meV_per_atom": 283, "magnetic_order": "antiferromagnetic"}, "notes_on_the_results": {"notes": ["The basins leave out 4% of the cell, where the density is under 0.001 electrons per bohr³."]}, "run_times": {"this_property": ["Our DFT code, r²SCAN+rVV10 single point with Bader charges (120 atoms, 36 k-points, spin-polarised): 8.1 min on 16 vCPUs (AMD EPYC)."]}}